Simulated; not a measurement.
{"formula": "CeVO3", "space_group": "P2_1/c", "property": "dielectric response", "method": {"name": "r²SCAN+U (U = 1 eV on Ce and 1 eV on V) finite displacements for the vibrations and the Born charges, by forces and Berry phases, and PBEsol+U (U = 4 eV on Ce and 2.4 eV on V) perturbation theory for the electronic permittivity, at 0 K, in its magnetic order and averaged over that order's domains", "program": "dft", "known_error": "In our tests on magnetic insulators, nearly all with a U, PBEsol's electronic permittivity on its own structures was typically 17% above the measured one (17 crystals, whose mean errors ran from 5 to 40%), and in CrN, where it stood in as it does here, both permittivities were about 35% above those of one measured film."}, "notes": ["The indices and the reflectance, at normal incidence, hold well below the gap and above the vibrations, and the polarisability is by Clausius and Mossotti's relation. A single permittivity is a mean over directions, and the single index and the reflectance follow from the mean electronic permittivity. The principal indices are listed lowest first, and the birefringence is their spread.", "Tensors have x along a and y in the plane of a and b, and a Born tensor is that of the atom at its site's listed position, with a row for each direction of the field. An element's sites are numbered in the structure's order.", "The listed frequencies are harmonic, at Γ and transverse, with each degenerate set given once. Stability away from Γ wasn't calculated.", "The remaining notes are on the crystal's structure and ground state.", "In our tests on oxides, the gap in r²SCAN with a U missed measured ones by 0.5 eV on average, and was about as often too wide as too narrow.", "r²SCAN+U can choose the wrong magnetic order, or give one to a crystal that really has none.", "With a U, an order of the d orbitals can distort a crystal far more than it really does."], "caution": "Some of these results are doubtful; see the notes after them.", "values": {"static_permittivity": 24.4, "electronic_permittivity": 6.59, "ionic_permittivity": 17.8, "refractive_index": 2.57, "principal_refractive_indices": [2.453, 2.455, 2.78], "birefringence": 0.328, "reflectance_below_the_gap": 0.193, "electronic_polarisability_Å3_per_formula_unit": 9.34, "static_permittivity_tensor": [[27.6, 0, 1.0], [0, 23.8, 0], [1.0, 0, 21.9]], "electronic_permittivity_tensor": [[7.73, 0, 0.06], [0, 6.02, 0], [0.06, 0, 6.03]], "born_charges_e": [{"site": "Ce", "mean": 4.32, "tensor": [[4.29, -0.04, -0.02], [-0.03, 4.43, 0.33], [0.07, 0.24, 4.23]]}, {"site": "V1", "mean": 3.66, "tensor": [[4.14, -0.21, -0.03], [-0.14, 3.72, 0.46], [0.27, 0.51, 3.14]]}, {"site": "V2", "mean": 3.67, "tensor": [[4.09, 0.13, -0.12], [0.15, 3.18, -0.63], [0.15, -0.58, 3.74]]}, {"site": "O1", "mean": -2.61, "tensor": [[-2.32, -0.01, 0.12], [0.06, -2.85, 0.54], [0.05, 0.59, -2.68]]}, {"site": "O2", "mean": -2.73, "tensor": [[-3.79, -0.01, 0.22], [0, -2.4, 0.22], [-0.04, 0.17, -1.99]]}, {"site": "O3", "mean": -2.64, "tensor": [[-2.3, -0.06, -0.24], [0.1, -2.63, 0.62], [-0.29, 0.57, -3.0]]}], "infrared_active_frequencies_cm-1": [87, 115, 121, 158, 167, 174, 181, 190, 231, 263, 266, 283, 299, 304, 316, 330, 341, 347, 356, 359, 364, 369, 373, 389, 419, 439, 504, 508, 515, 520, 529, 535, 546], "permittivity_that_each_adds": [0.0, 0.13, 0.24, 3.47, 2.98, 2.54, 0.3, 0.32, 0.0, 0.01, 0.01, 0.0, 0.26, 0.11, 0.36, 1.15, 0.56, 0.49, 0.01, 0.84, 0.02, 0.52, 1.0, 0.9, 0.19, 0.01, 0.01, 0.03, 0.54, 0.0, 0.18, 0.11, 0.53], "other_optical_frequencies_cm-1": [97, 101, 129, 137, 146, 165, 187, 196, 198, 281, 291, 323, 332, 350, 401, 416, 423, 474, 534, 536, 543, 643, 660, 676], "highest_polar_longitudinal_frequency_cm-1": 649}, "structure": {"cell": {"a": 7.709, "b": 5.515, "c": 5.655, "beta": 90.19}, "sites": [["Ce", "4e", 0.2501, 0.0102, 0.459], ["V", "2a", 0, 0, 0], ["V", "2b", 0.5, 0, 0], ["O", "4e", 0.0419, 0.2108, 0.7023], ["O", "4e", 0.25, 0.5784, 0.5181], ["O", "4e", 0.4574, 0.2016, 0.7134]], "relaxed_in": "r²SCAN+U (U = 1 eV on Ce and 1 eV on V)", "starting_structure": "a measured one from the Crystallography Open Database"}, "ground_state": {"method": "r²SCAN+U", "program": "dft", "energy_above_hull_meV_per_atom": 0, "magnetic_order": "ferrimagnetic", "kind_of_order_is_decided_in_this_method": false}, "notes_on_the_results": {"notes": ["Perturbation theory here doesn't take r²SCAN with spin, so the electronic permittivity is PBEsol+U's, on the same structure. HSE06 gave no electronic permittivity. The hybrid's run starts from a semilocal one with whole bands filled, and that did not reach self-consistency, as can happen where it has no gap. So PBEsol stood in for HSE06, with a U of 4 eV on Ce and 2.4 eV on V. In our tests PBEsol+U's value was 8 to 34% above HSE06's in seven magnets, and 81% in one with a narrow gap, so it doesn't compare well with another crystal's in HSE06.", "Of the 17.8 that the ions add to the mean permittivity, 3.47 comes from the vibration at 158 cm⁻¹ (kinetic energy 38% O, 36% Ce and 26% V), 2.98 from that at 167 cm⁻¹ (35% Ce, 33% O and 31% V) and 2.54 from that at 174 cm⁻¹ (36% Ce, 34% V and 30% O). The lowest vibration that adds 0.1 or more is at 115 cm⁻¹ (86% Ce and 11% V), and adds 0.13. The polar vibrations' mean frequency, weighted by what each adds and taken over inverse squares, is 204 cm⁻¹.", "The lowest optical vibration's kinetic energy is 95% Ce, and the highest one's 100% O.", "With so narrow a gap the electronic permittivity can be far off.", "The structure's symmetry forbids piezoelectricity.", "A comparison in PBEsol, with a U of 4 eV on Ce and 2.4 eV on V, on the crystal relaxed again, gave no result. The electrons, or their response, did not reach self-consistency. That relaxation, and any run in PBEsol with phonons or Berry phases, count in this record's times, but not in its values.", "The remaining notes are on the crystal's structure and ground state.", "The crystal's structure is within 0.1 Å of space group Pnma.", "The crystal's relaxation began in space group Pnma with 20 atoms in the primitive cell, and didn't keep that symmetry.", "One compound that might be among its lowest competing phases, Ce₁₆O₂₇ (from the Materials Project, space group P1, with 86 atoms in its primitive cell), went uncalculated, so the energy above the hull may be too low.", "Learned potentials relaxed some other structures of this formula and put them higher, and DFT didn't calculate them, so one may still be lower.", "The magnetic order is undecided, since the lowest states are too close to rank with confidence.", "The gap depends on the order: in r²SCAN+U and on the same k-points, another state, with opposed spins and no net moment, has a gap that is 0.10 eV wider."]}, "run_times": {"this_property": ["r²SCAN+U finite-difference Γ-point phonons with their ground state (20 atoms, 96 k-points, spin-polarised): 2.7 h on 16 vCPUs (AMD EPYC).", "r²SCAN+U single point with Berry-phase polarisation, 61 runs (20 atoms, 245 k-points, spin-polarised): 4.4 to 12 min each on 16 vCPUs (AMD EPYC), summing to 8.9 h.", "HSE06 single point (20 atoms, 36 k-points, spin-polarised): 48 min on 16 vCPUs (AMD EPYC).", "HSE06 DFPT permittivity and Born charges with their ground state, with its SCF unconverged, 2 runs (20 atoms, 36 k-points, spin-polarised): 83 s to 2.5 min each on 32 vCPUs (AMD EPYC).", "PBEsol+U single point, with its SCF unconverged (20 atoms, 36 k-points, spin-polarised): 14 min on 4 vCPUs (AMD EPYC).", "PBEsol+U single point, 2 runs (20 atoms, spin-polarised): 76 s (168 k-points) and 5.7 min (36 k-points) on 16 vCPUs (AMD EPYC).", "PBEsol+U single point, 5 runs (20 atoms, spin-polarised): from 26 s (24 k-points, light settings) to 50 s (36 k-points) on 4 vCPUs (AMD EPYC), summing to 2.8 min.", "PBEsol+U search for the lowest filling of the orbitals, 3 runs (20 atoms, 12 k-points, spin-polarised, light settings): 14 s to 5.5 min each on 4 vCPUs (AMD EPYC), summing to 7.6 min.", "PBEsol+U single point with band energies, 4 runs (20 atoms, spin-polarised): from 66 s (160 k-points, bands at 61 k-points) to 77 s (168 k-points, bands at 147 k-points) on 16 vCPUs (AMD EPYC), summing to 4.8 min.", "PBEsol+U DFPT permittivity and Born charges with their ground state (20 atoms, 96 k-points, 192-point k-mesh for the field's response in a reduced basis, spin-polarised): 10 min on 16 vCPUs (AMD EPYC).", "PBEsol+U relaxation, 2 runs (20 atoms, spin-polarised): 4.3 min (36 k-points, 12 steps) and 4.5 min (160 k-points, 2 steps) on 16 vCPUs (AMD EPYC).", "PBEsol+U DFPT Γ-point phonons, permittivity and Born charges with their ground state, with its SCF unconverged, 2 runs (20 atoms, 96 k-points, spin-polarised): 15 to 44 min each on 32 vCPUs (AMD EPYC).", "Together these used 241 vCPU-hours."]}}